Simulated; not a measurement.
{"material": "amorphous Si₀.₉Ca₀.₁O₁.₉ on 4H-SiC", "family": "amorphous insulators on GaN and silicon carbide", "design": {"channel": "4H-SiC", "host": "Si", "guest": "Ca", "share": 0.1, "nitrogen": 0}, "what": "one periodic stack of amorphous Si₀.₉Ca₀.₁O₁.₉ and 4H-SiC(0001), with two interfaces", "formula": "Ca4C120H24O84Si154", "method": "Quenched from the melt with the learned potential PET-MAD, and partly relaxed in r²SCAN with the channel's inner planes held. The barriers use this stack's line-up, HSE06 edges for the channel, and dielectric-dependent PBE0 edges for the vibrating glass. The channel is two mirrored halves, whose backs are capped with hydrogen and face each other across a gap.", "check_against_measurements": {"summary": "Barriers for holes were compared with 18 photoemission values from three groups, mostly of simple oxides on GaN. A change of insulator within one group's values was 0.63 eV off, against 1.03 eV for predicting no change, but among the metal oxides alone it was hardly better than predicting no change. Barriers for electrons failed the same check (1.6 eV off, no better than no change), and oxynitrides, the interface's own dipole and the other properties are unchecked.", "properties": {"barrier for holes": {"bar": "missed, with an error in a change of 0.63 eV, where 0.5 was allowed and predicting no change gives 1.03", "least_change_taken_as_resolved": "0.65 eV"}}, "failed": {"barrier for electrons": "an error in a change of 1.63 eV, against a bar of 0.50 and 1.60 for predicting no change"}}, "known_limit": "Against 12 measured cases on GaN and SiC, ten of this method's conduction edges were within about 0.8 eV, as often high as low. MgO's was about 3 eV too low, and that of an oxide of Al and Ti 1.5 eV too high. So a change in the barrier for electrons between insulators was no better than predicting none.", "caveats": ["By our own rule, a cell is partly crystallised if its cations' strongest Bragg peak is over half a perfect crystal's. Glassy ones have 0.15 to 0.4 of it, and some lie between.", "The hybrid's gaps of these glasses can miss those of real films by about 2 eV either way. Silica's is 9.9 eV against a measured 8.9 (Afanas'ev and Stesmans, 2000), and MgO's barriers on GaN are 2.3 eV for holes and 0.1 for electrons, against a measured 1.2 and 2.8 (Supardan and colleagues, 2019)."], "against_photoemission": "This very pair wasn't compared. In the check's SiO₂ on 4H-SiC, the insulator's conduction edge over the channel's valence edge is 0.13 eV above one group's measured value, and the barrier for holes is 0.88 eV above one group's measured value. This design may miss by another amount.", "quench_ps": 13.8, "partly_crystallised": false, "strongest_bragg_peak_of_the_cations": 0.205, "barriers_ev": {"electrons": 2.845, "holes": 2.679}, "r2scan_gap_at_one_k_point_ev": 2.633, "largest_force_left_ev_angstrom": 0.088, "structure_from_learned_potential": {"lattice_angstrom": [[9.228, 5.328, 0.0], [-9.228, 5.328, 0.0], [0.0, 0.0, 46.384]], "sites_fractional": [["Si", 0.0017, 0.5024, 0.5895], ["Si", 0.1676, 0.8366, 0.5932], ["Si", 0.9946, 0.9919, 0.5934], ["Si", 0.1638, 0.3355, 0.5913], ["Si", 0.3297, 0.6647, 0.5909], ["Si", 0.3411, 0.1722, 0.5926], ["Si", 0.4998, 0.501, 0.5891], ["Si", 0.6677, 0.8317, 0.5922], ["Si", 0.4983, 0.0, 0.5883], ["Si", 0.6693, 0.3306, 0.5894], ["Si", 0.8346, 0.6734, 0.59], ["Si", 0.8287, 0.1636, 0.5908], ["C", 0.1669, 0.6691, 0.5771], ["C", 0.3327, 0.0035, 0.5776], ["C", 0.1666, 0.166, 0.5811], ["C", 0.3313, 0.4992, 0.5768], ["C", 0.4991, 0.8307, 0.5785], ["C", 0.5032, 0.3346, 0.577], ["C", 0.6656, 0.6675, 0.5766], ["C", 0.8331, 0.9994, 0.578], ["C", 0.6666, 0.1655, 0.5753], ["C", 0.8339, 0.5023, 0.5781], ["C", 0.0023, 0.835, 0.5769], ["C", 0.9966, 0.3318, 0.5773], ["Si", 0.1667, 0.6676, 0.5366], ["Si", 0.3325, 0.0009, 0.5368], ["Si", 0.1664, 0.1659, 0.5378], ["Si", 0.3326, 0.4999, 0.5363], ["Si", 0.4999, 0.8323, 0.5368], ["Si", 0.5003, 0.3329, 0.5363], ["Si", 0.6666, 0.6673, 0.5363], ["Si", 0.8333, 0.9996, 0.5371], ["Si", 0.6668, 0.1665, 0.5356], ["Si", 0.8336, 0.5007, 0.5365], ["Si", 0.0008, 0.8341, 0.5368], ["Si", 0.9993, 0.3327, 0.5365], ["C", 0.1667, 0.5, 0.5231], ["C", 0.3333, 0.8333, 0.5231], ["C", 0.1667, 1.0, 0.5231], ["C", 0.3333, 0.3333, 0.5231], ["C", 0.5, 0.6667, 0.5231], ["C", 0.5, 0.1667, 0.5231], ["C", 0.6667, 0.5, 0.5231], ["C", 0.8333, 0.8333, 0.5231], ["C", 0.6667, 1.0, 0.5231], ["C", 0.8333, 0.3333, 0.5231], ["C", 0.0, 0.6667, 0.5231], ["C", 0.0, 0.1667, 0.5231], ["Si", 0.1667, 0.5, 0.4822], ["Si", 0.3333, 0.8333, 0.4822], ["Si", 0.1667, 1.0, 0.4822], ["Si", 0.3333, 0.3333, 0.4822], ["Si", 0.5, 0.6667, 0.4822], ["Si", 0.5, 0.1667, 0.4822], ["Si", 0.6667, 0.5, 0.4822], ["Si", 0.8333, 0.8333, 0.4822], ["Si", 0.6667, 1.0, 0.4822], ["Si", 0.8333, 0.3333, 0.4822], ["Si", 0.0, 0.6667, 0.4822], ["Si", 0.0, 0.1667, 0.4822], ["C", 0.1667, 0.6667, 0.4686], ["C", 0.3333, 0.0, 0.4686], ["C", 0.1667, 0.1667, 0.4686], ["C", 0.3333, 0.5, 0.4686], ["C", 0.5, 0.8333, 0.4686], ["C", 0.5, 0.3333, 0.4686], ["C", 0.6667, 0.6667, 0.4686], ["C", 0.8333, 0.0, 0.4686], ["C", 0.6667, 0.1667, 0.4686], ["C", 0.8333, 0.5, 0.4686], ["C", 0.0, 0.8333, 0.4686], ["C", 0.0, 0.3333, 0.4686], ["Si", 0.1667, 0.6667, 0.428], ["Si", 0.3333, 0.0, 0.428], ["Si", 0.1667, 0.1667, 0.428], ["Si", 0.3333, 0.5, 0.428], ["Si", 0.5, 0.8333, 0.428], ["Si", 0.5, 0.3333, 0.428], ["Si", 0.6667, 0.6667, 0.428], ["Si", 0.8333, 0.0, 0.428], ["Si", 0.6667, 0.1667, 0.428], ["Si", 0.8333, 0.5, 0.428], ["Si", 0.0, 0.8333, 0.428], ["Si", 0.0, 0.3333, 0.428], ["C", 1.0, 0.5, 0.4145], ["C", 0.1667, 0.8333, 0.4145], ["C", 0.0, 0.0, 0.4145], ["C", 0.1667, 0.3333, 0.4145], ["C", 0.3333, 0.6667, 0.4145], ["C", 0.3333, 0.1667, 0.4145], ["C", 0.5, 0.5, 0.4145], ["C", 0.6667, 0.8333, 0.4145], ["C", 0.5, 1.0, 0.4145], ["C", 0.6667, 0.3333, 0.4145], ["C", 0.8333, 0.6667, 0.4145], ["C", 0.8333, 0.1667, 0.4145], ["Si", 1.0, 0.5, 0.3737], ["Si", 0.1667, 0.8333, 0.3737], ["Si", 0.0, 0.0, 0.3737], ["Si", 0.1667, 0.3333, 0.3737], ["Si", 0.3333, 0.6667, 0.3737], ["Si", 0.3333, 0.1667, 0.3737], ["Si", 0.5, 0.5, 0.3737], ["Si", 0.6667, 0.8333, 0.3737], ["Si", 0.5, 1.0, 0.3737], ["Si", 0.6667, 0.3333, 0.3737], ["Si", 0.8333, 0.6667, 0.3737], ["Si", 0.8333, 0.1667, 0.3737], ["C", 0.1667, 0.6667, 0.3601], ["C", 0.3333, 0.0, 0.3601], ["C", 0.1667, 0.1667, 0.3601], ["C", 0.3333, 0.5, 0.3601], ["C", 0.5, 0.8333, 0.3601], ["C", 0.5, 0.3333, 0.3601], ["C", 0.6667, 0.6667, 0.3601], ["C", 0.8333, 0.0, 0.3601], ["C", 0.6667, 0.1667, 0.3601], ["C", 0.8333, 0.5, 0.3601], ["C", 0.0, 0.8333, 0.3601], ["C", 0.0, 0.3333, 0.3601], ["H", 0.1667, 0.6667, 0.337], ["H", 0.3333, 0.0, 0.337], ["H", 0.1667, 0.1667, 0.337], ["H", 0.3333, 0.5, 0.337], ["H", 0.5, 0.8333, 0.337], ["H", 0.5, 0.3333, 0.337], ["H", 0.6667, 0.6667, 0.337], ["H", 0.8333, 0.0, 0.337], ["H", 0.6667, 0.1667, 0.337], ["H", 0.8333, 0.5, 0.337], ["H", 0.0, 0.8333, 0.337], ["H", 0.0, 0.3333, 0.337], ["Si", 1.0, 0.5065, 0.0006], ["Si", 0.1693, 0.8377, 0.0004], ["Si", 0.9975, 0.0017, 0.9994], ["Si", 0.1708, 0.3361, 0.9991], ["Si", 0.335, 0.674, 0.9995], ["Si", 0.3348, 0.1696, 0.0019], ["Si", 0.5007, 0.5029, 0.0009], ["Si", 0.6709, 0.8401, 0.9992], ["Si", 0.5005, 0.0036, 0.0006], ["Si", 0.6687, 0.3407, 0.001], ["Si", 0.8344, 0.6699, 0.0033], ["Si", 0.8322, 0.1747, 0.9975], ["C", 0.1677, 0.6703, 0.0137], ["C", 0.3345, 0.0032, 0.0143], ["C", 0.1651, 0.1677, 0.0135], ["C", 0.3337, 0.5052, 0.013], ["C", 0.5031, 0.8372, 0.0134], ["C", 0.5016, 0.3373, 0.0147], ["C", 0.6664, 0.6713, 0.0136], ["C", 0.8342, 0.0078, 0.0128], ["C", 0.667, 0.1713, 0.0127], ["C", 0.8345, 0.5028, 0.0158], ["C", 0.0027, 0.8384, 0.0136], ["C", 0.0023, 0.3374, 0.0114], ["Si", 0.1668, 0.6671, 0.0544], ["Si", 0.3335, 0.0004, 0.0547], ["Si", 0.1658, 0.1666, 0.0542], ["Si", 0.3331, 0.5011, 0.0541], ["Si", 0.5008, 0.8337, 0.0541], ["Si", 0.5006, 0.3341, 0.0548], ["Si", 0.666, 0.6674, 0.0545], ["Si", 0.8334, 0.002, 0.0538], ["Si", 0.6669, 0.1672, 0.054], ["Si", 0.8335, 0.5001, 0.0554], ["Si", 0.0012, 0.8347, 0.0545], ["Si", 0.0004, 0.3336, 0.0535], ["C", 0.1667, 0.5, 0.0677], ["C", 0.3333, 0.8333, 0.0677], ["C", 0.1667, 1.0, 0.0677], ["C", 0.3333, 0.3333, 0.0677], ["C", 0.5, 0.6667, 0.0677], ["C", 0.5, 0.1667, 0.0677], ["C", 0.6667, 0.5, 0.0677], ["C", 0.8333, 0.8333, 0.0677], ["C", 0.6667, 1.0, 0.0677], ["C", 0.8333, 0.3333, 0.0677], ["C", 0.0, 0.6667, 0.0677], ["C", 0.0, 0.1667, 0.0677], ["Si", 0.1667, 0.5, 0.1086], ["Si", 0.3333, 0.8333, 0.1086], ["Si", 0.1667, 1.0, 0.1086], ["Si", 0.3333, 0.3333, 0.1086], ["Si", 0.5, 0.6667, 0.1086], ["Si", 0.5, 0.1667, 0.1086], ["Si", 0.6667, 0.5, 0.1086], ["Si", 0.8333, 0.8333, 0.1086], ["Si", 0.6667, 1.0, 0.1086], ["Si", 0.8333, 0.3333, 0.1086], ["Si", 0.0, 0.6667, 0.1086], ["Si", 0.0, 0.1667, 0.1086], ["C", 0.1667, 0.6667, 0.1222], ["C", 0.3333, 0.0, 0.1222], ["C", 0.1667, 0.1667, 0.1222], ["C", 0.3333, 0.5, 0.1222], ["C", 0.5, 0.8333, 0.1222], ["C", 0.5, 0.3333, 0.1222], ["C", 0.6667, 0.6667, 0.1222], ["C", 0.8333, 0.0, 0.1222], ["C", 0.6667, 0.1667, 0.1222], ["C", 0.8333, 0.5, 0.1222], ["C", 0.0, 0.8333, 0.1222], ["C", 0.0, 0.3333, 0.1222], ["Si", 0.1667, 0.6667, 0.1629], ["Si", 0.3333, 0.0, 0.1629], ["Si", 0.1667, 0.1667, 0.1629], ["Si", 0.3333, 0.5, 0.1629], ["Si", 0.5, 0.8333, 0.1629], ["Si", 0.5, 0.3333, 0.1629], ["Si", 0.6667, 0.6667, 0.1629], ["Si", 0.8333, 0.0, 0.1629], ["Si", 0.6667, 0.1667, 0.1629], ["Si", 0.8333, 0.5, 0.1629], ["Si", 0.0, 0.8333, 0.1629], ["Si", 0.0, 0.3333, 0.1629], ["C", 1.0, 0.5, 0.1763], ["C", 0.1667, 0.8333, 0.1763], ["C", 0.0, 0.0, 0.1763], ["C", 0.1667, 0.3333, 0.1763], ["C", 0.3333, 0.6667, 0.1763], ["C", 0.3333, 0.1667, 0.1763], ["C", 0.5, 0.5, 0.1763], ["C", 0.6667, 0.8333, 0.1763], ["C", 0.5, 1.0, 0.1763], ["C", 0.6667, 0.3333, 0.1763], ["C", 0.8333, 0.6667, 0.1763], ["C", 0.8333, 0.1667, 0.1763], ["Si", 1.0, 0.5, 0.2171], ["Si", 0.1667, 0.8333, 0.2171], ["Si", 0.0, 0.0, 0.2171], ["Si", 0.1667, 0.3333, 0.2171], ["Si", 0.3333, 0.6667, 0.2171], ["Si", 0.3333, 0.1667, 0.2171], ["Si", 0.5, 0.5, 0.2171], ["Si", 0.6667, 0.8333, 0.2171], ["Si", 0.5, 1.0, 0.2171], ["Si", 0.6667, 0.3333, 0.2171], ["Si", 0.8333, 0.6667, 0.2171], ["Si", 0.8333, 0.1667, 0.2171], ["C", 0.1667, 0.6667, 0.2307], ["C", 0.3333, 0.0, 0.2307], ["C", 0.1667, 0.1667, 0.2307], ["C", 0.3333, 0.5, 0.2307], ["C", 0.5, 0.8333, 0.2307], ["C", 0.5, 0.3333, 0.2307], ["C", 0.6667, 0.6667, 0.2307], ["C", 0.8333, 0.0, 0.2307], ["C", 0.6667, 0.1667, 0.2307], ["C", 0.8333, 0.5, 0.2307], ["C", 0.0, 0.8333, 0.2307], ["C", 0.0, 0.3333, 0.2307], ["H", 0.1667, 0.6667, 0.2538], ["H", 0.3333, 0.0, 0.2538], ["H", 0.1667, 0.1667, 0.2538], ["H", 0.3333, 0.5, 0.2538], ["H", 0.5, 0.8333, 0.2538], ["H", 0.5, 0.3333, 0.2538], ["H", 0.6667, 0.6667, 0.2538], ["H", 0.8333, 0.0, 0.2538], ["H", 0.6667, 0.1667, 0.2538], ["H", 0.8333, 0.5, 0.2538], ["H", 0.0, 0.8333, 0.2538], ["H", 0.0, 0.3333, 0.2538], ["O", 0.8005, 0.1574, 0.6262], ["O", 0.756, 0.5359, 0.7126], ["O", 0.067, 0.8439, 0.7261], ["Si", 0.0557, 0.4893, 0.7036], ["O", 0.8292, 0.548, 0.9209], ["O", 0.2027, 0.6148, 0.9015], ["Si", 0.4479, 0.3603, 0.6469], ["Si", 0.345, 0.3306, 0.9529], ["O", 0.8853, 0.4146, 0.6945], ["Si", 0.6533, 0.1512, 0.6393], ["O", 0.5267, 0.8041, 0.7175], ["O", 0.8329, 0.6573, 0.9685], ["Si", 0.8266, 0.1865, 0.9266], ["Si", 0.7493, 0.3801, 0.7187], ["O", 0.3366, 0.7027, 0.9643], ["O", 0.8304, 0.3827, 0.7498], ["O", 0.6343, 0.0065, 0.7666], ["Si", 0.8352, 0.9198, 0.9426], ["Si", 0.2135, 0.2409, 0.6927], ["Si", 0.6325, 0.5972, 0.7842], ["O", 0.4903, 0.4899, 0.6243], ["O", 0.6279, 0.6879, 0.757], ["O", 0.3192, 0.8307, 0.8584], ["Ca", 0.8696, 0.1576, 0.7569], ["O", 0.4846, 0.5374, 0.8025], ["Si", 0.2861, 0.4158, 0.8562], ["O", 0.1936, 0.8432, 0.9652], ["O", 0.9815, 0.0379, 0.7274], ["O", 0.6797, 0.8226, 0.6272], ["O", 0.0095, 0.7245, 0.8347], ["O", 0.0322, 0.8666, 0.7886], ["Si", 0.2483, 0.7781, 0.8907], ["O", 0.0549, 0.2069, 0.683], ["Si", 0.9079, 0.0708, 0.6971], ["O", 0.3629, 0.316, 0.9194], ["O", 0.8338, 0.6888, 0.6247], ["O", 0.4644, 0.0979, 0.8658], ["O", 0.147, 0.5168, 0.6738], ["O", 0.9577, 0.3414, 0.9148], ["O", 0.7694, 0.6954, 0.8056], ["O", 0.2521, 0.5699, 0.8035], ["O", 0.5098, 0.0178, 0.6231], ["O", 0.25, 0.846, 0.7637], ["O", 0.6914, 0.3693, 0.9658], ["O", 0.6791, 0.1536, 0.9093], ["Si", 0.1213, 0.0135, 0.7288], ["Si", 0.9308, 0.717, 0.8047], ["Si", 0.4891, 0.3904, 0.8953], ["O", 0.9658, 0.961, 0.628], ["O", 0.8228, 0.1904, 0.9623], ["O", 0.3227, 0.3407, 0.6684], ["Si", 0.8106, 0.2413, 0.8244], ["O", 0.6022, 0.3336, 0.8912], ["Ca", 0.8398, 0.523, 0.6534], ["O", 0.3404, 0.1875, 0.9669], ["O", 0.0152, 0.5037, 0.6257], ["O", 0.1155, 0.6352, 0.7216], ["O", 0.8402, 0.9463, 0.6735], ["O", 0.1489, 0.3817, 0.8766], ["O", 0.5198, 0.5601, 0.7074], ["O", 0.5896, 0.4211, 0.668], ["Si", 0.2138, 0.4043, 0.7436], ["Si", 0.5087, 0.6666, 0.7319], ["O", 0.1562, 0.3608, 0.6263], ["O", 0.3772, 0.2033, 0.6289], ["Si", 0.067, 0.4592, 0.8912], ["O", 0.9771, 0.9857, 0.9641], ["O", 0.0979, 0.7817, 0.8886], ["O", 0.483, 0.4795, 0.9658], ["O", 0.7517, 0.2378, 0.8566], ["Ca", 0.333, 0.9849, 0.6626], ["O", 0.5983, 0.1253, 0.6708], ["Si", 0.1415, 0.3957, 0.8057], ["O", 0.8228, 0.6563, 0.8735], ["Si", 0.2052, 0.9488, 0.7825], ["O", 0.1279, 0.3253, 0.7737], ["O", 0.3056, 0.6429, 0.6263], ["O", 0.3941, 0.3614, 0.8667], ["O", 0.6786, 0.3119, 0.6251], ["O", 0.9781, 0.5149, 0.9655], ["O", 0.3496, 0.8751, 0.9172], ["Si", 0.4186, 0.6334, 0.8158], ["O", 0.2619, 0.3093, 0.7248], ["O", 0.4825, 0.9882, 0.9655], ["O", 0.9226, 0.5783, 0.7886], ["O", 0.8494, 0.0486, 0.9218], ["O", 0.7599, 0.6953, 0.6714], ["Si", 0.6135, 0.9683, 0.7995], ["O", 0.6917, 0.8514, 0.9639], ["Si", 0.8168, 0.833, 0.6466], ["Si", 0.6238, 0.2014, 0.8803], ["O", 0.9831, 0.3499, 0.8184], ["O", 0.3478, 0.563, 0.7474], ["O", 0.1989, 0.3329, 0.9639], ["O", 0.6476, 0.4586, 0.7745], ["O", 0.5948, 0.2489, 0.7196], ["O", 0.0736, 0.3849, 0.726], ["O", 0.5378, 0.7983, 0.8091], ["Si", 0.1983, 0.8056, 0.7291], ["O", 0.2121, 0.0881, 0.6982], ["O", 0.3864, 0.5897, 0.8499], ["O", 0.5896, 0.5582, 0.905], ["O", 0.2127, 0.3281, 0.8267], ["O", 0.5203, 0.018, 0.8187], ["Si", 0.8341, 0.518, 0.9543], ["O", 0.8241, 0.7985, 0.9208], ["O", 0.1789, 0.8469, 0.6273], ["O", 0.7796, 0.0816, 0.8134], ["O", 0.2171, 0.0714, 0.759], ["O", 0.3205, 0.8986, 0.7065], ["O", 0.8053, 0.1181, 0.7119], ["Ca", 0.5627, 0.0231, 0.718], ["Si", 0.7809, 0.4294, 0.7791], ["Si", 0.3875, 0.9819, 0.8393], ["O", 0.2773, 0.9912, 0.8153], ["Si", 0.9749, 0.6641, 0.8668], ["O", 0.9773, 0.5122, 0.8704], ["Si", 0.3393, 0.8493, 0.9515], ["Si", 0.7642, 0.6437, 0.9058], ["O", 0.7347, 0.3031, 0.8028], ["Si", 0.1606, 0.5048, 0.6396], ["Si", 0.6503, 0.5609, 0.6914]]}, "structure_after_r2scan": {"lattice_angstrom": [[9.228, 5.328, 0.0], [-9.228, 5.328, 0.0], [0.0, 0.0, 46.384]], "sites_fractional": [["Si", 0.0019, 0.4999, 0.5894], ["Si", 0.1673, 0.8339, 0.593], ["Si", 0.9937, 0.9898, 0.5931], ["Si", 0.164, 0.3332, 0.5911], ["Si", 0.3294, 0.6625, 0.5908], ["Si", 0.3397, 0.1689, 0.5921], ["Si", 0.4988, 0.4979, 0.5892], ["Si", 0.6669, 0.8289, 0.5919], ["Si", 0.498, 0.9977, 0.5882], ["Si", 0.6684, 0.3275, 0.5893], ["Si", 0.8345, 0.6708, 0.5898], ["Si", 0.8287, 0.1611, 0.5904], ["C", 0.1666, 0.6669, 0.577], ["C", 0.3324, 0.0009, 0.5774], ["C", 0.166, 0.1638, 0.5809], ["C", 0.3317, 0.4976, 0.5768], ["C", 0.4986, 0.8287, 0.5784], ["C", 0.5028, 0.3324, 0.5769], ["C", 0.6649, 0.6643, 0.5766], ["C", 0.8324, 0.9972, 0.5778], ["C", 0.6662, 0.1632, 0.5752], ["C", 0.8337, 0.4998, 0.5782], ["C", 0.0021, 0.8329, 0.5768], ["C", 0.9966, 0.3295, 0.5772], ["Si", 0.1666, 0.6671, 0.5366], ["Si", 0.3324, 0.0004, 0.5368], ["Si", 0.1662, 0.1655, 0.5378], ["Si", 0.3327, 0.4997, 0.5364], ["Si", 0.4998, 0.8318, 0.5369], ["Si", 0.5004, 0.3326, 0.5363], ["Si", 0.6664, 0.6666, 0.5363], ["Si", 0.8331, 0.9992, 0.537], ["Si", 0.6667, 0.1661, 0.5356], ["Si", 0.8336, 0.5003, 0.5366], ["Si", 0.0008, 0.8337, 0.5368], ["Si", 0.9993, 0.3323, 0.5365], ["C", 0.1667, 0.5, 0.5231], ["C", 0.3333, 0.8333, 0.5231], ["C", 0.1667, 1.0, 0.5231], ["C", 0.3333, 0.3333, 0.5231], ["C", 0.5, 0.6667, 0.5231], ["C", 0.5, 0.1667, 0.5231], ["C", 0.6667, 0.5, 0.5231], ["C", 0.8333, 0.8333, 0.5231], ["C", 0.6667, 1.0, 0.5231], ["C", 0.8333, 0.3333, 0.5231], ["C", 0.0, 0.6667, 0.5231], ["C", 0.0, 0.1667, 0.5231], ["Si", 0.1667, 0.5, 0.4822], ["Si", 0.3333, 0.8333, 0.4822], ["Si", 0.1667, 1.0, 0.4822], ["Si", 0.3333, 0.3333, 0.4822], ["Si", 0.5, 0.6667, 0.4822], ["Si", 0.5, 0.1667, 0.4822], ["Si", 0.6667, 0.5, 0.4822], ["Si", 0.8333, 0.8333, 0.4822], ["Si", 0.6667, 1.0, 0.4822], ["Si", 0.8333, 0.3333, 0.4822], ["Si", 0.0, 0.6667, 0.4822], ["Si", 0.0, 0.1667, 0.4822], ["C", 0.1667, 0.6667, 0.4686], ["C", 0.3333, 0.0, 0.4686], ["C", 0.1667, 0.1667, 0.4686], ["C", 0.3333, 0.5, 0.4686], ["C", 0.5, 0.8333, 0.4686], ["C", 0.5, 0.3333, 0.4686], ["C", 0.6667, 0.6667, 0.4686], ["C", 0.8333, 0.0, 0.4686], ["C", 0.6667, 0.1667, 0.4686], ["C", 0.8333, 0.5, 0.4686], ["C", 0.0, 0.8333, 0.4686], ["C", 0.0, 0.3333, 0.4686], ["Si", 0.1667, 0.6667, 0.428], ["Si", 0.3333, 0.0, 0.428], ["Si", 0.1667, 0.1667, 0.428], ["Si", 0.3333, 0.5, 0.428], ["Si", 0.5, 0.8333, 0.428], ["Si", 0.5, 0.3333, 0.428], ["Si", 0.6667, 0.6667, 0.428], ["Si", 0.8333, 0.0, 0.428], ["Si", 0.6667, 0.1667, 0.428], ["Si", 0.8333, 0.5, 0.428], ["Si", 0.0, 0.8333, 0.428], ["Si", 0.0, 0.3333, 0.428], ["C", 1.0, 0.5, 0.4145], ["C", 0.1667, 0.8333, 0.4145], ["C", 0.0, 0.0, 0.4145], ["C", 0.1667, 0.3333, 0.4145], ["C", 0.3333, 0.6667, 0.4145], ["C", 0.3333, 0.1667, 0.4145], ["C", 0.5, 0.5, 0.4145], ["C", 0.6667, 0.8333, 0.4145], ["C", 0.5, 1.0, 0.4145], ["C", 0.6667, 0.3333, 0.4145], ["C", 0.8333, 0.6667, 0.4145], ["C", 0.8333, 0.1667, 0.4145], ["Si", 1.0, 0.5, 0.3737], ["Si", 0.1667, 0.8333, 0.3737], ["Si", 0.0, 0.0, 0.3737], ["Si", 0.1667, 0.3333, 0.3737], ["Si", 0.3333, 0.6667, 0.3737], ["Si", 0.3333, 0.1667, 0.3737], ["Si", 0.5, 0.5, 0.3737], ["Si", 0.6667, 0.8333, 0.3737], ["Si", 0.5, 1.0, 0.3737], ["Si", 0.6667, 0.3333, 0.3737], ["Si", 0.8333, 0.6667, 0.3737], ["Si", 0.8333, 0.1667, 0.3737], ["C", 0.1667, 0.6667, 0.3601], ["C", 0.3333, 0.0, 0.3601], ["C", 0.1667, 0.1667, 0.3601], ["C", 0.3333, 0.5, 0.3601], ["C", 0.5, 0.8333, 0.3601], ["C", 0.5, 0.3333, 0.3601], ["C", 0.6667, 0.6667, 0.3601], ["C", 0.8333, 0.0, 0.3601], ["C", 0.6667, 0.1667, 0.3601], ["C", 0.8333, 0.5, 0.3601], ["C", 0.0, 0.8333, 0.3601], ["C", 0.0, 0.3333, 0.3601], ["H", 0.1667, 0.6667, 0.337], ["H", 0.3333, 0.0, 0.337], ["H", 0.1667, 0.1667, 0.337], ["H", 0.3333, 0.5, 0.337], ["H", 0.5, 0.8333, 0.337], ["H", 0.5, 0.3333, 0.337], ["H", 0.6667, 0.6667, 0.337], ["H", 0.8333, 0.0, 0.337], ["H", 0.6667, 0.1667, 0.337], ["H", 0.8333, 0.5, 0.337], ["H", 0.0, 0.8333, 0.337], ["H", 0.0, 0.3333, 0.337], ["Si", 0.9991, 0.5038, 0.0004], ["Si", 0.1684, 0.8353, 0.0002], ["Si", 0.9965, 0.9988, 0.9992], ["Si", 0.1695, 0.3336, 0.9991], ["Si", 0.3341, 0.6713, 0.9994], ["Si", 0.3336, 0.1669, 0.0018], ["Si", 0.4993, 0.4998, 0.0007], ["Si", 0.6701, 0.837, 0.9991], ["Si", 0.4993, 0.001, 0.0003], ["Si", 0.6674, 0.3377, 0.0011], ["Si", 0.8334, 0.6673, 0.0029], ["Si", 0.8311, 0.171, 0.9975], ["C", 0.1667, 0.6678, 0.0136], ["C", 0.3337, 0.0012, 0.0142], ["C", 0.1639, 0.1651, 0.0134], ["C", 0.333, 0.5032, 0.0129], ["C", 0.5028, 0.8352, 0.0131], ["C", 0.5007, 0.3347, 0.0146], ["C", 0.6655, 0.6686, 0.0134], ["C", 0.8335, 0.0052, 0.0126], ["C", 0.6661, 0.1686, 0.0125], ["C", 0.8338, 0.5008, 0.0157], ["C", 0.0017, 0.836, 0.0134], ["C", 0.0012, 0.335, 0.0112], ["Si", 0.1664, 0.6665, 0.0542], ["Si", 0.3333, 0.0001, 0.0545], ["Si", 0.1653, 0.1659, 0.0541], ["Si", 0.3329, 0.5008, 0.0539], ["Si", 0.5008, 0.8334, 0.054], ["Si", 0.5005, 0.3336, 0.0547], ["Si", 0.6657, 0.6668, 0.0543], ["Si", 0.8333, 0.0015, 0.0537], ["Si", 0.6665, 0.1666, 0.0539], ["Si", 0.8334, 0.4998, 0.0552], ["Si", 0.0011, 0.8342, 0.0543], ["Si", 0.0003, 0.3332, 0.0534], ["C", 0.1667, 0.5, 0.0677], ["C", 0.3333, 0.8333, 0.0677], ["C", 0.1667, 1.0, 0.0677], ["C", 0.3333, 0.3333, 0.0677], ["C", 0.5, 0.6667, 0.0677], ["C", 0.5, 0.1667, 0.0677], ["C", 0.6667, 0.5, 0.0677], ["C", 0.8333, 0.8333, 0.0677], ["C", 0.6667, 1.0, 0.0677], ["C", 0.8333, 0.3333, 0.0677], ["C", 0.0, 0.6667, 0.0677], ["C", 0.0, 0.1667, 0.0677], ["Si", 0.1667, 0.5, 0.1086], ["Si", 0.3333, 0.8333, 0.1086], ["Si", 0.1667, 1.0, 0.1086], ["Si", 0.3333, 0.3333, 0.1086], ["Si", 0.5, 0.6667, 0.1086], ["Si", 0.5, 0.1667, 0.1086], ["Si", 0.6667, 0.5, 0.1086], ["Si", 0.8333, 0.8333, 0.1086], ["Si", 0.6667, 1.0, 0.1086], ["Si", 0.8333, 0.3333, 0.1086], ["Si", 0.0, 0.6667, 0.1086], ["Si", 0.0, 0.1667, 0.1086], ["C", 0.1667, 0.6667, 0.1222], ["C", 0.3333, 0.0, 0.1222], ["C", 0.1667, 0.1667, 0.1222], ["C", 0.3333, 0.5, 0.1222], ["C", 0.5, 0.8333, 0.1222], ["C", 0.5, 0.3333, 0.1222], ["C", 0.6667, 0.6667, 0.1222], ["C", 0.8333, 0.0, 0.1222], ["C", 0.6667, 0.1667, 0.1222], ["C", 0.8333, 0.5, 0.1222], ["C", 0.0, 0.8333, 0.1222], ["C", 0.0, 0.3333, 0.1222], ["Si", 0.1667, 0.6667, 0.1629], ["Si", 0.3333, 0.0, 0.1629], ["Si", 0.1667, 0.1667, 0.1629], ["Si", 0.3333, 0.5, 0.1629], ["Si", 0.5, 0.8333, 0.1629], ["Si", 0.5, 0.3333, 0.1629], ["Si", 0.6667, 0.6667, 0.1629], ["Si", 0.8333, 0.0, 0.1629], ["Si", 0.6667, 0.1667, 0.1629], ["Si", 0.8333, 0.5, 0.1629], ["Si", 0.0, 0.8333, 0.1629], ["Si", 0.0, 0.3333, 0.1629], ["C", 1.0, 0.5, 0.1763], ["C", 0.1667, 0.8333, 0.1763], ["C", 0.0, 0.0, 0.1763], ["C", 0.1667, 0.3333, 0.1763], ["C", 0.3333, 0.6667, 0.1763], ["C", 0.3333, 0.1667, 0.1763], ["C", 0.5, 0.5, 0.1763], ["C", 0.6667, 0.8333, 0.1763], ["C", 0.5, 1.0, 0.1763], ["C", 0.6667, 0.3333, 0.1763], ["C", 0.8333, 0.6667, 0.1763], ["C", 0.8333, 0.1667, 0.1763], ["Si", 1.0, 0.5, 0.2171], ["Si", 0.1667, 0.8333, 0.2171], ["Si", 0.0, 0.0, 0.2171], ["Si", 0.1667, 0.3333, 0.2171], ["Si", 0.3333, 0.6667, 0.2171], ["Si", 0.3333, 0.1667, 0.2171], ["Si", 0.5, 0.5, 0.2171], ["Si", 0.6667, 0.8333, 0.2171], ["Si", 0.5, 1.0, 0.2171], ["Si", 0.6667, 0.3333, 0.2171], ["Si", 0.8333, 0.6667, 0.2171], ["Si", 0.8333, 0.1667, 0.2171], ["C", 0.1667, 0.6667, 0.2307], ["C", 0.3333, 0.0, 0.2307], ["C", 0.1667, 0.1667, 0.2307], ["C", 0.3333, 0.5, 0.2307], ["C", 0.5, 0.8333, 0.2307], ["C", 0.5, 0.3333, 0.2307], ["C", 0.6667, 0.6667, 0.2307], ["C", 0.8333, 0.0, 0.2307], ["C", 0.6667, 0.1667, 0.2307], ["C", 0.8333, 0.5, 0.2307], ["C", 0.0, 0.8333, 0.2307], ["C", 0.0, 0.3333, 0.2307], ["H", 0.1667, 0.6667, 0.2538], ["H", 0.3333, 0.0, 0.2538], ["H", 0.1667, 0.1667, 0.2538], ["H", 0.3333, 0.5, 0.2538], ["H", 0.5, 0.8333, 0.2538], ["H", 0.5, 0.3333, 0.2538], ["H", 0.6667, 0.6667, 0.2538], ["H", 0.8333, 0.0, 0.2538], ["H", 0.6667, 0.1667, 0.2538], ["H", 0.8333, 0.5, 0.2538], ["H", 0.0, 0.8333, 0.2538], ["H", 0.0, 0.3333, 0.2538], ["O", 0.8012, 0.1534, 0.6258], ["O", 0.7517, 0.5199, 0.7116], ["O", 0.0642, 0.8291, 0.7252], ["Si", 0.0505, 0.474, 0.7032], ["O", 0.8225, 0.537, 0.9207], ["O", 0.2017, 0.6006, 0.9009], ["Si", 0.4447, 0.3519, 0.6465], ["Si", 0.3415, 0.326, 0.9529], ["O", 0.8807, 0.3987, 0.6937], ["Si", 0.655, 0.1467, 0.6391], ["O", 0.5324, 0.7941, 0.7173], ["O", 0.8318, 0.653, 0.9681], ["Si", 0.824, 0.1763, 0.9268], ["Si", 0.7431, 0.3629, 0.7177], ["O", 0.335, 0.6984, 0.9642], ["O", 0.8235, 0.3633, 0.7486], ["O", 0.6372, 0.9921, 0.7667], ["Si", 0.8334, 0.9111, 0.9424], ["Si", 0.2115, 0.2269, 0.6927], ["Si", 0.6266, 0.5767, 0.7834], ["O", 0.4855, 0.4825, 0.6243], ["O", 0.6248, 0.6673, 0.756], ["O", 0.3158, 0.815, 0.8581], ["Ca", 0.87, 0.1465, 0.7565], ["O", 0.4777, 0.5183, 0.8013], ["Si", 0.2823, 0.3998, 0.8559], ["O", 0.1925, 0.8401, 0.9649], ["O", 0.9785, 0.0223, 0.727], ["O", 0.6774, 0.8161, 0.6269], ["O", 0.0031, 0.7019, 0.8338], ["O", 0.0284, 0.8464, 0.7881], ["Si", 0.2455, 0.7638, 0.8904], ["O", 0.053, 0.1911, 0.6826], ["Si", 0.9053, 0.057, 0.6969], ["O", 0.3586, 0.3121, 0.9193], ["O", 0.8342, 0.6852, 0.6247], ["O", 0.4635, 0.0828, 0.8649], ["O", 0.1454, 0.5044, 0.6738], ["O", 0.9561, 0.3302, 0.9147], ["O", 0.7638, 0.6745, 0.8047], ["O", 0.2493, 0.5565, 0.8036], ["O", 0.5105, 0.0149, 0.623], ["O", 0.2463, 0.8298, 0.763], ["O", 0.6892, 0.3647, 0.9658], ["O", 0.6777, 0.1437, 0.9089], ["Si", 0.1185, 0.9984, 0.7286], ["Si", 0.9254, 0.6964, 0.8039], ["Si", 0.4845, 0.379, 0.8951], ["O", 0.9625, 0.9565, 0.6275], ["O", 0.8203, 0.1821, 0.9622], ["O", 0.3203, 0.3281, 0.6686], ["Si", 0.8066, 0.2252, 0.8241], ["O", 0.5941, 0.3179, 0.8912], ["Ca", 0.8399, 0.5177, 0.6532], ["O", 0.3376, 0.1834, 0.9667], ["O", 0.0158, 0.5003, 0.6258], ["O", 0.1077, 0.619, 0.7213], ["O", 0.8362, 0.9327, 0.6735], ["O", 0.144, 0.3667, 0.8758], ["O", 0.5147, 0.5464, 0.7062], ["O", 0.5873, 0.4102, 0.6671], ["Si", 0.2122, 0.3926, 0.743], ["Si", 0.5077, 0.6531, 0.7311], ["O", 0.1581, 0.3579, 0.6261], ["O", 0.3757, 0.1968, 0.6283], ["Si", 0.0647, 0.4454, 0.891], ["O", 0.9752, 0.9801, 0.9638], ["O", 0.0946, 0.7663, 0.8879], ["O", 0.48, 0.4744, 0.9656], ["O", 0.7471, 0.2272, 0.8561], ["Ca", 0.336, 0.9753, 0.662], ["O", 0.602, 0.1169, 0.6707], ["Si", 0.1387, 0.3819, 0.8054], ["O", 0.8207, 0.6444, 0.873], ["Si", 0.2013, 0.9313, 0.7822], ["O", 0.1279, 0.3145, 0.7733], ["O", 0.3047, 0.6403, 0.6264], ["O", 0.3886, 0.3437, 0.8664], ["O", 0.6786, 0.3069, 0.625], ["O", 0.9765, 0.511, 0.9652], ["O", 0.3449, 0.8626, 0.9169], ["Si", 0.4165, 0.617, 0.8154], ["O", 0.2595, 0.2954, 0.7248], ["O", 0.4799, 0.9841, 0.9651], ["O", 0.9168, 0.5594, 0.787], ["O", 0.8462, 0.0387, 0.9213], ["O", 0.7569, 0.6839, 0.6711], ["Si", 0.6128, 0.9513, 0.7995], ["O", 0.6906, 0.8452, 0.9637], ["Si", 0.8144, 0.8239, 0.6458], ["Si", 0.6202, 0.1888, 0.8801], ["O", 0.9788, 0.3326, 0.8175], ["O", 0.3449, 0.5526, 0.7462], ["O", 0.196, 0.3289, 0.9638], ["O", 0.6403, 0.4372, 0.7738], ["O", 0.587, 0.2338, 0.7191], ["O", 0.0709, 0.3705, 0.7255], ["O", 0.5389, 0.7804, 0.8084], ["Si", 0.1948, 0.7898, 0.7285], ["O", 0.2108, 0.0746, 0.6982], ["O", 0.3864, 0.5734, 0.8495], ["O", 0.5862, 0.5488, 0.9033], ["O", 0.2101, 0.3137, 0.8262], ["O", 0.5141, 0.9963, 0.8179], ["Si", 0.8315, 0.5125, 0.9543], ["O", 0.8215, 0.79, 0.9201], ["O", 0.1791, 0.8426, 0.6271], ["O", 0.7753, 0.0642, 0.8145], ["O", 0.2127, 0.0544, 0.7588], ["O", 0.3176, 0.8807, 0.7058], ["O", 0.8052, 0.1074, 0.7118], ["Ca", 0.5607, 0.009, 0.718], ["Si", 0.7746, 0.4097, 0.778], ["Si", 0.3843, 0.9656, 0.8388], ["O", 0.2742, 0.9746, 0.8148], ["Si", 0.971, 0.6485, 0.8665], ["O", 0.9737, 0.4968, 0.8702], ["Si", 0.3371, 0.8441, 0.9514], ["Si", 0.7609, 0.6344, 0.9053], ["O", 0.731, 0.2837, 0.8017], ["Si", 0.1612, 0.5006, 0.6395], ["Si", 0.6472, 0.5486, 0.6907]]}, "definitions": "The barrier for holes is the channel's valence edge less the insulator's, and that for electrons is the insulator's conduction edge less the channel's. By our own rule, the glass's valence edge passes over one filled level for every 20 anions, which in oxides usually puts it 0.2 to 0.7 eV under the highest, and with nitrogen can put it further. Its conduction edge passes over up to as many empty levels that are spread over fewer than ten atoms.", "run_times": ["r²SCAN and HSE06 on the channel's crystal (8 atoms): 8 s on 16 vCPUs (Intel Xeon).", "melt, quench and vibrations of the glass with PET-MAD, 6 runs (116 atoms): 1,632 to 4,626 s each on 4 vCPUs (AMD EPYC, Intel Xeon).", "r²SCAN relaxation of the glass in the DFT code, 6 runs (116 atoms): 121 to 606 s each on 16 vCPUs (AMD EPYC, Intel Xeon).", "levels of the glass in the DFT code, once with HSE06 and twice with dielectric-dependent PBE0, 6 runs (116 atoms): 192 to 542 s each on 16 vCPUs (AMD EPYC, Intel Xeon).", "melt and quench of the insulator on the channel with PET-MAD, 10 runs (290 atoms): 1,148 to 2,183 s each on 16 vCPUs (AMD EPYC, Intel Xeon).", "r²SCAN relaxation of the stack in the DFT code, 10 runs (386 atoms): 177 to 336 s each on 16 vCPUs (AMD EPYC, Intel Xeon)."]}